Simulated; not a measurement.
{"reaction": "GaCl2(OSiH3) → GaCl(OSiH3) + Cl", "what": "Loss of Cl from dichloro(siloxo)gallium as a radical, in the gas", "ligands": {"OSiH3": "siloxo"}, "about": "Each species is calculated as one uncharged molecule in vacuum, in its lowest form found, whatever its form in a real solid, liquid or vapour. Molecules are chosen to fill series, and some have never been made.", "series": ["Loss of Cl from MCl2(OSiH3) as a radical, in the gas", "Loss of Cl from GaCl2Z as a radical, in the gas"], "method": {"program": "The DFT code, in Gaussian basis sets, with all electrons and scalar relativity (X2C).", "structures": "Shapes, conformers and spins were searched with the learned potential OrbMol-v2. The lowest few of each spin were then relaxed in PBE0-D3(BJ), which also gave the harmonic vibrations. That used x2c-TZVPPall on C and H, and the energies' basis on other atoms.", "energies": "Single points on those structures, each with a search for lower electronic states, in x2c-TZVPPall (quadruple zeta from K on) with added diffuse functions, and with no counterpoise correction. Open shells are unrestricted, and so is a singlet where that lowers it. Each species has the spin that is lowest in ωB97M-V, which is the main method. ωB97M(2) is a double hybrid.", "CCSD(T)": "On restricted Hartree–Fock orbitals, in x2c-TZVPPall, plus MP2's change on going to x2c-QZVPPall with added diffuse functions. Hf to Hg instead have cc-pwCVTZ-PP and cc-pwCVQZ-PP, with core potentials. The valence is correlated, with any shells just under it, and the rest is frozen. It isn't extrapolated to a complete basis.", "thermal_terms": "An ideal gas at 1 bar, of rigid rotors with PBE0-D3(BJ)'s unscaled harmonic vibrations. The entropy of modes under about 100 cm⁻¹ is damped by Grimme's formula. Only one conformer counts, so entropies and free energies of floppy molecules are rough. All the methods share these terms, and the spin–orbit shift.", "charges_and_bond_orders": "Intrinsic charges and spin populations come from the DFT code's own form of intrinsic atomic orbitals, and bond orders are Wiberg–Mayer indices in similar orbitals.", "spin_orbit_coupling": "Only degenerate radicals' first-order lowering is counted, from their PBE0 orbitals, or for a free atom from the DFT code's built-in PBE atom."}, "check_against_measurements": "This reaction counts as unchecked, as the check had too few cases like it. On 36 measured main-group bond enthalpies (nearly all to H, halogens or alkyls, and none of them to Ga or In), ωB97M-V is off by a mean of 10 kJ/mol (3.1%), and passes the marks that were set beforehand.", "check_of_the_search": "Of 139 random reactions that were searched again, with 2.5 times the effort and other random starts, 0 of 263 species and 2 of 32 saddles came out over 4 kJ/mol lower. The largest fall in a barrier was 41 kJ/mol (13%). The reaction enthalpies moved by a mean of 0.1 kJ/mol (0.04%). That leaves out 1 whose repeat hadn't ended.", "products_less_reactants": {"enthalpy_at_298_K_kJ_per_mol": {"ωB97M-V": 406.3, "PBE0-D3(BJ)": 401.2, "r²SCAN-D4": 401.3, "ωB97M(2)": 408.1, "CCSD(T)": 408.8}, "agreement": "The 5 values agree on its sign. They span 8 kJ/mol, or 2% of ωB97M-V's.", "its_parts_kJ_per_mol": {"ωB97M-V electronic energy": 412.9, "spin–orbit shift": -3.7, "PBE0-D3(BJ) zero-point energy": -5.2, "heating to 298 K": 2.3}, "PBE0-D3(BJ)_entropy_at_298_K_J_per_mol_K": 133, "ωB97M-V_Gibbs_energy_at_1_bar_kJ_per_mol": {"298 K": 367, "500 K": 339, "700 K": 312}, "D3(BJ)_dispersion's_part_of_PBE0's_value_kJ_per_mol": 5.4}, "the_broken_bond_in_PBE0-D3(BJ)": {"ligand": "Cl", "distances_Å": {"Ga–Cl": 2.109}, "bond_order": 0.98, "relaxed_force_constant_N_per_m": 261, "ligand's_intrinsic_charge_e": -0.29, "ligand's_Bader_charge_e": -0.56, "electronic_energy_to_part_the_unrelaxed_fragments_kJ_per_mol": 411, "their_relaxation_afterwards_kJ_per_mol": {"the rest": -4, "the ligand": 0}}, "ceilings_on_the_rate": {"method": "A rough ceiling, as no path was searched: the equilibrium constant, times the rate at which the two products would rejoin if every collision of hard spheres 5 Å across did so, and at most kT/h. A barrier to rejoining, a change of spin or the need to line up makes the real rate lower, perhaps by powers of ten. It's the forward rate alone, in the high-pressure limit, so a small molecule at a reactor's pressure can be far slower, and a surface far faster. The rates aren't checked against measurements, and an error of 10 kJ/mol changes one 8-fold at 300 °C. The methods share their entropies, whose error can be tenfold too, and isn't in the spread.", "200 °C": {"log10_of_the_rate_per_s": {"ωB97M-V": -28.0, "PBE0-D3(BJ)": -27.4, "r²SCAN-D4": -27.4, "ωB97M(2)": -28.2, "CCSD(T)": -28.3}, "spread_across_methods_in_powers_of_ten": 0.8, "in_ωB97M-V": {"set_by": "the products' parting", "ΔH_kJ_per_mol": 406, "log10_of_the_prefactor_of_exp(−ΔH/RT)_per_s": 16.9}}, "300 °C": {"log10_of_the_rate_per_s": {"ωB97M-V": -20.2, "PBE0-D3(BJ)": -19.7, "r²SCAN-D4": -19.7, "ωB97M(2)": -20.4, "CCSD(T)": -20.4}, "spread_across_methods_in_powers_of_ten": 0.7, "in_ωB97M-V": {"set_by": "the products' parting", "ΔH_kJ_per_mol": 406, "log10_of_the_prefactor_of_exp(−ΔH/RT)_per_s": 16.8}}, "400 °C": {"log10_of_the_rate_per_s": {"ωB97M-V": -14.7, "PBE0-D3(BJ)": -14.3, "r²SCAN-D4": -14.3, "ωB97M(2)": -14.8, "CCSD(T)": -14.9}, "spread_across_methods_in_powers_of_ten": 0.6, "in_ωB97M-V": {"set_by": "the products' parting", "ΔH_kJ_per_mol": 406, "log10_of_the_prefactor_of_exp(−ΔH/RT)_per_s": 16.8}}}, "species": [{"species": "GaCl2(OSiH3)", "name": "dichloro(siloxo)gallium", "formula": "H3Cl2GaOSi", "spin": "singlet", "starts_relaxed": {"by the learned potential": 24, "by DFT, until clearly higher": 5}, "in_PBE0-D3(BJ)": {"bonds_to_the_centre": [{"ligand": "Cl", "count": 1, "distances_Å": {"Ga–Cl": 2.109}, "bond_order": 0.98, "relaxed_force_constant_N_per_m": 261, "ligand's_intrinsic_charge_e": -0.29}, {"ligand": "Cl", "count": 1, "distances_Å": {"Ga–Cl": 2.098}, "bond_order": 1.02, "relaxed_force_constant_N_per_m": 274, "ligand's_intrinsic_charge_e": -0.28}, {"ligand": "OSiH3", "count": 1, "distances_Å": {"Ga–O": 1.747}, "bond_order": 0.84, "relaxed_force_constant_N_per_m": 409, "ligand's_intrinsic_charge_e": -0.42}], "angles_degrees": {"Cl–Ga–Cl": [121], "Cl–Ga–O": [119, 120]}, "centre's_charge_e": {"intrinsic": 1.0, "Bader": 1.73}, "dipole_moment_D": 0.56, "highest_filled_level_eV": -9.07, "orbital_gap_eV": 7.17, "zero_point_energy_kJ_per_mol": 83.9, "entropy_at_298_K_J_per_mol_K": 392, "strongest_harmonic_infrared_bands_[cm⁻¹,km/mol]": [[952, 128], [972, 532], [1014, 193], [2216, 207], [2239, 120]], "atoms_Å": "Ga 0.000 0.000 0.000; Cl -0.704 1.951 -0.382; Cl -0.606 -1.060 1.707; Si 1.818 -0.304 -2.533; O 1.108 -0.755 -1.120; H 0.790 0.031 -3.553; H 2.688 0.883 -2.324; H 2.637 -1.445 -3.006"}}, {"species": "GaCl(OSiH3)", "name": "chloro(siloxo)gallium", "formula": "H3ClGaOSi", "spin": "doublet", "⟨S²⟩_in_ωB97M-V": 0.754, "starts_relaxed": {"by the learned potential": 32, "by DFT, until clearly higher": 5}, "in_PBE0-D3(BJ)": {"bonds_to_the_centre": [{"ligand": "Cl", "count": 1, "distances_Å": {"Ga–Cl": 2.155}, "bond_order": 1.05, "relaxed_force_constant_N_per_m": 206, "ligand's_intrinsic_charge_e": -0.29}, {"ligand": "OSiH3", "count": 1, "distances_Å": {"Ga–O": 1.776}, "bond_order": 0.89, "relaxed_force_constant_N_per_m": 336, "ligand's_intrinsic_charge_e": -0.43}], "angles_degrees": {"Cl–Ga–O": [117]}, "centre's_charge_e": {"intrinsic": 0.72, "Bader": 1.19}, "centre's_intrinsic_spin_population": 0.7, "dipole_moment_D": 1.89, "highest_filled_level_eV": -7.0, "orbital_gap_eV": 3.07, "zero_point_energy_kJ_per_mol": 78.6, "entropy_at_298_K_J_per_mol_K": 360, "strongest_harmonic_infrared_bands_[cm⁻¹,km/mol]": [[953, 123], [971, 675], [999, 130], [2196, 118], [2222, 244]], "atoms_Å": "Ga 0.000 0.000 0.000; Cl -1.927 0.860 0.438; Si 2.734 0.984 -1.332; O 1.185 1.058 -0.794; H 3.558 1.983 -0.605; H 2.766 1.282 -2.786; H 3.313 -0.369 -1.107"}}, {"species": "Cl", "name": "chlorine atom", "formula": "Cl", "smiles": "[Cl]", "spin": "doublet", "⟨S²⟩_in_ωB97M-V": 0.752}], "run_times": ["search over shapes, conformers and spins, with the learned potential OrbMol-v2, 2 runs (7 to 8 atoms): 38 to 41 s each on 4 vCPUs (AMD EPYC).", "PBE0-D3(BJ) relaxations and vibrations, in the DFT code, 3 runs (1 to 8 atoms): 5 to 426 s each on 4 vCPUs (AMD EPYC, Intel Xeon).", "single points in four functionals, with PBE0's charges and bond orders, in the DFT code, 3 runs (1 to 8 atoms): 7 to 73 s each on 4 vCPUs (AMD EPYC, Intel Xeon).", "CCSD(T) in a triple-zeta basis, and MP2 in a quadruple-zeta one, in the DFT code (8 atoms): 32 s on 16 vCPUs (AMD EPYC).", "CCSD(T) in a triple-zeta basis, and MP2 in a quadruple-zeta one, in the DFT code (7 atoms): 93 s on 8 vCPUs (AMD EPYC).", "CCSD(T) in a triple-zeta basis, and MP2 in a quadruple-zeta one, in the DFT code (1 atoms): 4 s on 4 vCPUs (AMD EPYC).", "PBE0-D3(BJ) single points of the two unrelaxed fragments, in the DFT code (7 atoms): 8 s on 4 vCPUs (AMD EPYC)."]}